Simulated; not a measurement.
{"formula": "Zn2Ni3O8", "space_group": "C2/m", "property": "orbital make-up of the electronic states", "method": {"name": "r²SCAN+U (U = 2.4 eV on Ni), with Löwdin's projections of the states", "program": "our DFT code", "known_error": "In our tests on eleven compounds of Cr to Ni, VASP's U, which acts on other orbitals than our DFT code's, gave the d states 1 to 9 points more of the valence edge, in one made the lowest empty state another band's, and moved the d states' centre up by up to 0.4 eV and the anion's p down by up to 0.6 in the five where those were compared, while another choice of orbitals often changes a share by 10 to 60% of itself."}, "notes": ["Our DFT code projects the states on free atoms' orbitals, made orthogonal by Löwdin's method, and our own script averages over energy, so counts and shares are approximate.", "A shell's centre is the mean energy of the middle 80% of its filled states, over all its element's atoms, and its marks are the means around their 10% and 90% points. Its count includes its share of the bonds, so a formally empty shell has one too.", "What a shell has below the lowest energy that is counted, as in the 2s bands of N, O and F, is left out, so its count can be short.", "In our tests against measurement (in arXiv:1505.05245 and arXiv:2007.11150), r²SCAN put the d states of Zn and Cd 1.6 to 3.2 eV too high.", "Energies are from the valence-band top, and states are counted down to −12 eV, or −17 for Zn 3d. A shell may have gaps between its marks, so its centre is a mean and needn't be a level. Weight in a distant band can pull a mark far out, and the centre too.", "The U lowers the filled states of the shell that it acts on and raises the empty ones, so these figures depend on its size.", "The shares of the highest filled and the lowest empty state are means over any states that are degenerate with them. Those within 0.3 eV can differ, since a flatter band nearby can outweigh that state.", "The rest of the states lies in shells that aren't named, such as most elements' outer s, or in no orbital, as between the atoms. Most metals' empty p shells aren't projected on, so their neighbours' counts and shares take in part of that weight.", "The remaining notes are on the crystal's structure and ground state.", "In a compound of low-spin Fe, Co or Ni without moments, the gap in r²SCAN+U can be too wide as well as too narrow."], "caution": "The crystal's structure or ground state is in some doubt; see the notes after the results.", "values": {"filled_shells": {"Zn 3d": {"electrons_per_atom": 9.9, "centre_eV": -4.68, "lower_mark_eV": -6.0, "upper_mark_eV": -2.7}, "Ni 3d": {"electrons_per_atom": 7.9, "centre_eV": -4.07, "lower_mark_eV": -6.4, "upper_mark_eV": -1.8}, "O 2p": {"electrons_per_atom": 5.0, "centre_eV": -3.43, "lower_mark_eV": -6.4, "upper_mark_eV": -0.7}}, "shares_within_0.3_eV_of_the_valence_band_top_percent": {"O 2p": 80, "Zn 3d": 11, "Ni 3d": 7, "the rest": 1}, "shares_within_0.3_eV_of_the_conduction_band_bottom_percent": {"Ni 3d": 51, "O 2p": 40, "Zn 3d": 1, "the rest": 7}, "shares_of_the_highest_filled_state_percent": {"O 2p": 79, "Zn 3d": 14, "Ni 3d": 6, "the rest": 1}, "shares_of_the_lowest_empty_state_percent": {"Ni 3d": 52, "O 2p": 39, "Zn 3d": 1, "the rest": 9}}, "structure": {"cell": {"a": 9.675, "b": 5.577, "c": 4.802, "beta": 103.52}, "sites": [["Zn", "4i", 0.2908, 0, 0.8847], ["Ni", "2a", 0, 0, 0], ["Ni", "4h", 0, 0.2516, 0.5], ["O", "4i", 0.1011, 0, 0.3791], ["O", "4i", 0.392, 0, 0.5816], ["O", "8j", 0.1132, 0.2262, 0.8712]], "relaxed_in": "r²SCAN+U (U = 2.4 eV on Ni)", "starting_structure": "a calculated one from the Alexandria database"}, "ground_state": {"method": "r²SCAN+U", "program": "our DFT code", "energy_above_hull_meV_per_atom": 81, "magnetic_order": "none"}, "notes_on_the_results": {"notes": ["The remaining notes are on the crystal's structure and ground state.", "Learned potentials relaxed some other structures of this formula and put them higher, and DFT didn't calculate them, so one may still be lower."]}, "run_times": {"this_property": ["Our DFT code, r²SCAN+U single point with density of states (13 atoms, 6×6×6 k-mesh, 12×12×12 k-mesh for the density of states): 27 s on 16 vCPUs (AMD EPYC)."]}}